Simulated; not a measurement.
{"formula": "YCu2GeSi", "space_group": "I4mm", "property": "orbital make-up of the electronic states", "method": {"name": "r²SCAN, with Löwdin's projections of the states", "program": "our DFT code", "known_error": "In our tests on 61 crystals, our DFT code and VASP agreed within 0.05 eV on a centre and 1 point on a share nine times in ten, but another choice of orbitals often changes a share by 10 to 60% of itself, and typically moves a centre by 0.1 eV, or by 0.3 for an early metal's d and 0.7 for a metal's p."}, "notes": ["Our DFT code projects the states on free atoms' orbitals, made orthogonal by Löwdin's method, and our own script averages over energy, so counts and shares are approximate.", "A shell's centre is the mean energy of the middle 80% of its filled states, over all its element's atoms, and its marks are the means around their 10% and 90% points. Its count includes its share of the bonds, so a formally empty shell has one too.", "Energies are from the Fermi level, and states are counted down to −12 eV, or −17 for Y 4d, Ge 4s, Ge 4p and Si 3p. A shell may have gaps between its marks, so its centre is a mean and needn't be a level. Weight in a distant band can pull a mark far out, and the centre too.", "Densities of states are of both spins, and are converged to about 5%, except beside narrow peaks and in dips. Those at the Fermi level are averaged over about 0.1 eV, so beside a steep edge they take in its tail.", "The rest of the states lies in shells that aren't named, such as most elements' outer s, or in no orbital, as between the atoms. Most metals' empty p shells aren't projected on, so their neighbours' counts and shares take in part of that weight.", "The d shell of Y is wide enough to take in part of the neighbours' states, so its weight in the filled states and at the Fermi level can be too high."], "values": {"filled_shells": {"Y 4d": {"electrons_per_atom": 2.2, "centre_eV": -2.94, "lower_mark_eV": -8.5, "upper_mark_eV": -0.5}, "Cu 3d": {"electrons_per_atom": 9.7, "centre_eV": -3.79, "lower_mark_eV": -4.8, "upper_mark_eV": -2.5}, "Ge 4s": {"electrons_per_atom": 1.4, "centre_eV": -9.47, "lower_mark_eV": -11.2, "upper_mark_eV": -3.8}, "Ge 4p": {"electrons_per_atom": 3.3, "centre_eV": -3.59, "lower_mark_eV": -6.8, "upper_mark_eV": -1.0}, "Si 3p": {"electrons_per_atom": 3.2, "centre_eV": -3.75, "lower_mark_eV": -6.9, "upper_mark_eV": -1.1}}, "states_at_the_fermi_level_per_eV_per_atom": 0.23, "mean_states_per_eV_per_atom_in_ranges_from_the_fermi_level": {"−1.5 to 0 eV": 0.37, "−0.3 to 0 eV": 0.25, "0 to 0.3 eV": 0.19, "0 to 1.5 eV": 0.25}, "shares_at_the_fermi_level_percent": {"Y 4d": 33, "Ge 4p": 20, "Si 3p": 20, "Cu 3d": 14, "Ge 4s": 1, "the rest": 11}, "states_at_the_fermi_level_per_eV_per_atom_of_its_element": {"Y 4d": 0.37, "Cu 3d": 0.081, "Ge 4s": 0.016, "Ge 4p": 0.23, "Si 3p": 0.22}}, "structure": {"cell": {"a": 3.999, "c": 10.079}, "sites": [["Y", "2a", 0, 0, 0], ["Cu", "4b", 0, 0.5, 0.2437], ["Ge", "2a", 0, 0, 0.382], ["Si", "2a", 0, 0, 0.6199]], "relaxed_in": "r²SCAN", "starting_structure": "a calculated one from the Open Quantum Materials Database"}, "ground_state": {"method": "r²SCAN", "program": "our DFT code", "energy_above_hull_meV_per_atom": 0, "magnetic_order": "none"}, "notes_on_the_results": {"notes": ["Within 1.5 eV of the Fermi level the density of states, per eV and atom and averaged over about 0.1 eV, is highest (0.61) at −1.45 eV. Within 1.5 eV of the Fermi level it is lowest (0.15) at +0.45 eV."]}, "run_times": {"this_property": ["Our DFT code, r²SCAN single point with density of states (5 atoms, 10×10×10 k-mesh, 18×18×18 k-mesh for the density of states): 65 s on 4 vCPUs (AMD EPYC)."]}}